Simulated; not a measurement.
{"formula": "ScRu3Sn2", "space_group": "P-3m1", "property": "relaxed structure and formation energy", "method": {"name": "r²SCAN", "program": "dft", "known_error": "On alloys and other crystals with few anions or none in our tests, it missed measured formation enthalpies by 0.05 eV per atom and volumes by 1.5% on average. Its competing phases and elements may have used any of our builds. Put on one zero, their energies agreed within 0.13 meV per atom in nine of ten, but about one magnetic run in fifty ended in another state."}, "notes": ["A learned potential took the relaxation's first steps, and DFT finished it. No distortion of lower symmetry was looked for, except any that an order of spins or orbitals brings, so the crystal may be unstable against one.", "The values with spin–orbit coupling rest on a further run, with no atom moved. All the others leave it out.", "The hull is built from a list of measured and predicted phases of these elements, in the same method. Most of those were relaxed by a learned potential and then loosely by DFT, which in a few left the potential's cell as it was.", "In our tests the cohesive energies of 22 transition metals missed by 0.4 eV per atom on average, and a compound carries its elements' errors in proportion.", "The states at the Fermi level are averaged over about 0.1 eV.", "A label such as Ru1 counts that element's sites, in the structure's order.", "The formation energy is relative to hcp Sc (ferromagnetic in r²SCAN, unlike the real metal; the moments lower that metal by about 40 meV per Sc atom), hcp Ru and grey Sn.", "Our list of phases has no other structure of this formula, so none was compared.", "r²SCAN puts grey tin, the reference for Sn, about 0.1 eV per atom too far below white tin, the metal (against the real difference in Mehl et al., arXiv:2010.07168). So a metal's formation energy can be about 0.1 eV too high for each Sn atom, as our fit to measured intermetallics also finds, with a wide scatter. That changes its energy above the hull only where elemental Sn is a competing phase."], "structure": {"cell": {"a": 4.516, "c": 11.037}, "sites": [["Sc", "2d", "1/3", "2/3", 0.1666], ["Ru", "2c", 0, 0, 0.256], ["Ru", "2d", "1/3", "2/3", 0.4233], ["Ru", "2d", "1/3", "2/3", 0.9183], ["Sn", "1a", 0, 0, 0], ["Sn", "1b", 0, 0, 0.5], ["Sn", "2d", "1/3", "2/3", 0.6755]], "relaxed_in": "r²SCAN", "before_relaxation": {"source": "a guess, made by putting other elements into another crystal's structure, and relaxing or resizing it with learned potentials", "space_group": "P-3m1", "cell": {"a": 4.514, "c": 11.051}, "sites": [["Sc", "2d", "1/3", "2/3", 0.1652], ["Ru", "2c", 0, 0, 0.2544], ["Ru", "2d", "1/3", "2/3", 0.4213], ["Ru", "2d", "1/3", "2/3", 0.9183], ["Sn", "1a", 0, 0, 0], ["Sn", "1b", 0, 0, 0.5], ["Sn", "2d", "1/3", "2/3", 0.6754]]}}, "values": {"formation_energy_eV_per_atom": -0.445, "energy_above_hull_meV_per_atom": 0, "cohesive_energy_eV_per_atom": 5.35, "band_gap_eV": 0.0, "states_at_fermi_level_per_eV_per_atom": 0.29, "unenhanced_sommerfeld_coefficient_mJ_per_K2_per_mol_of_atoms": 0.68, "density_g_per_cm3": 9.97, "volume_Å3_per_atom": 16.25, "magnetic_order": "none", "formation_energy_with_spin_orbit_eV_per_atom": -0.441, "band_gap_with_spin_orbit_eV": 0.0, "states_at_fermi_level_with_spin_orbit_per_eV_per_atom": 0.3, "dimensions_of_bonding": 3, "is_polar": false, "nearest_neighbours_Å": {"Ru–Sn": 2.68, "Sc–Ru": 2.74}, "neighbours": {"Sc": "8 Ru at 2.74 to 2.83 Å and 6 Sn (3 at 3.14 and 3 at 3.19 Å)", "Ru1": "5 Sn (1 at 2.69, 3 at 2.71 and 1 at 2.83 Å), 3 Sc at 2.79 Å and 6 Ru (3 at 3.20 and 3 at 3.24 Å)", "Ru2": "7 Sn (3 at 2.74, 1 at 2.78 and 3 at 2.83 Å), 1 Sc at 2.83 Å and 6 Ru (3 at 3.11 and 3 at 3.20 Å)", "Ru3": "4 Sn (1 at 2.68 and 3 at 2.76 Å), 4 Sc (1 at 2.74 and 3 at 2.77 Å) and 6 Ru (3 at 3.17 and 3 at 3.24 Å)", "Sn1": "8 Ru (6 at 2.76 and 2 at 2.83 Å) and 6 Sc at 3.19 Å", "Sn2": "8 Ru (2 at 2.69 and 6 at 2.74 Å) [cube]", "Sn3": "8 Ru at 2.68 to 2.83 Å and 3 Sc at 3.14 Å"}, "shortest_distances_of_other_pairs_Å": {"Sn–Sn": 3.25}, "lowest_mixture_of_other_formulas": [{"formula": "ScRu4Sn3", "space_group": "I4/mmm", "share_of_atoms": 0.667, "formation_energy_eV_per_atom": -0.379, "structure_is_from": "Alexandria"}, {"formula": "ScRu2Sn", "space_group": "Fm-3m", "share_of_atoms": 0.333, "formation_energy_eV_per_atom": -0.535, "structure_is_from": "the Materials Project"}], "energy_above_that_mixture_meV_per_atom": -14}, "notes_on_the_results": {"notes": ["The relaxed crystal is itself among the listed phases, one built by analogy with a form of ScZr₂Ru₃.", "No lower state came from starting with parallel spins.", "Its electrons could fill whole bands, but these overlap the next by at least 1.75 eV."]}, "run_times": {"relaxation_and_ground_state": ["The learned potential PET-MAD, first guess at the structure, which DFT may not use (12 atoms): 17 s on 4 vCPUs (AMD EPYC).", "r²SCAN single point, 5 runs (12 atoms): from 8 s (243 k-points, light settings) to 31 s (605 k-points) on 4 vCPUs, summing to 94 s.", "r²SCAN relaxation (12 atoms, 243 k-points, 4 steps): 9 s on 16 vCPUs (AMD EPYC).", "r²SCAN single point with band energies (12 atoms, 243 k-points, bands at 139 k-points): 13 s on 16 vCPUs (AMD EPYC).", "r²SCAN single point with density of states (12 atoms, 144 k-points, 1,152-point k-mesh for the density of states): 8 s on 16 vCPUs (AMD EPYC).", "r²SCAN+SOC single point with density of states (12 atoms, 144 k-points, 1,152-point k-mesh for the density of states): 24 s on 16 vCPUs (AMD EPYC).", "Together these used 22 vCPU-minutes."]}}